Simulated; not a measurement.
{"series": "Wet etching of Si(OH)F₂–OSi(OH)₃, with 3 further water molecules", "what_changes": "the etchant", "about": "These values are gathered from the members' own records, and the series may have further members that aren't given here. A pair of members is compared in the methods that have both. The methods disagree on it if two put it in opposite orders, each by more than any stated margin, and it's otherwise too close to tell if one is within that margin. Signs are counted likewise. A percentage is null where the mean size is within the margin. Agreement between methods doesn't show that they're right.", "quantities": [{"quantity": "the free-energy barrier at 25 °C, in kJ/mol, as the largest rise from the separate reactants, their complex or an intermediate", "methods_and_checks": ["Each cluster is a free molecule, whose name gives the bond that breaks after a dash, or as atoms 1 and 2 of its SMILES, and one step's rate isn't a film's etch rate. The functionals' values are def2-TZVPD single points by PySCF 2.15.1, in SMD water unless another continuum is named, on B3LYP-D4's structures, which a learned potential proposed, and with B3LYP-D4's vibrations. Any CCSD(T) is Psi4 1.11's DLPNO, with MP2's correction to the basis limit and ωB97M-V's solvation. The separate reactants are the cluster alone, and the etchant with its waters, each at 1 mol/L but for water, which is pure. Every method's barrier is along the path whose top is the lowest found by ωB97M-V, though it may start from a minimum beside that path, and every method's highest free energy is on that same path, which needn't be the lowest by the other methods. These calculations missed their check against measurements. ωB97M-V's barriers are 13 kJ/mol (17%) off on average for molecules in water, and order 49 of 53 clearly different pairs rightly, but its differences are about as far off as the measured ones are large. Against films' etch rates it's 27 kJ/mol (30%) off for Si, Ge and their compounds, and 44 (54%) too low for metals' oxides. It orders only 24 of 35 clear pairs of films rightly, and wrongly makes nitride faster than silica in dilute HF, and Ge slower than Si in H₂O₂.", {"for": ["OH⁻", "H₃O⁺ (hydrolysis)", "water, helped by NH₃", "OH⁻ with N(CH₃)₄⁺"], "about": "Water's own path also runs in such a bath, so a barrier above water's doesn't mean that this etchant slows the step."}, {"for": ["H₃O⁺ (hydrolysis)"], "about": "H₃O⁺ has to stay beside the bond, and one of its own few waters attacks, so its barrier is probably higher than in a bath. "}, {"for": ["two HF", "HF with H₃O⁺", "F⁻ with NH₄⁺", "HF₂⁻ with NH₄⁺", "HF with HCl", "HF with H₃PO₄", "OH⁻ with N(CH₃)₄⁺"], "about": "The etchant's parts start together, and the cost of bringing them together from a dilute bath is left out."}], "members": [{"member": "water", "note": "Associative.", "ωB97M-V": 37.4, "PBE0-D3(BJ)": 50.1, "r²SCAN-D4": 43.2, "LC-ωPBE-D3(BJ)": 42.3, "ωB97M-V in C-PCM": 42.8}, {"member": "OH⁻", "note": "Associative.", "ωB97M-V": 59.9, "PBE0-D3(BJ)": 53.0, "r²SCAN-D4": 51.8, "LC-ωPBE-D3(BJ)": 59.3, "ωB97M-V in C-PCM": 56.6}, {"member": "H₃O⁺ (hydrolysis)", "note": "Associative.", "PBE0-D3(BJ)": 73.3, "r²SCAN-D4": 65.1, "LC-ωPBE-D3(BJ)": 73.7, "ωB97M-V in C-PCM": 82.7}, {"member": "HF", "note": "Associative.", "ωB97M-V": 32.4, "PBE0-D3(BJ)": 31.5, "r²SCAN-D4": 26.1, "LC-ωPBE-D3(BJ)": 35.3, "ωB97M-V in C-PCM": 34.8}, {"member": "F⁻", "note": "Associative.", "ωB97M-V": 71.3, "PBE0-D3(BJ)": 70.6, "r²SCAN-D4": 59.8, "LC-ωPBE-D3(BJ)": 66.6, "ωB97M-V in C-PCM": 77.4}, {"member": "HF₂⁻", "note": "Associative.", "ωB97M-V": 45.5, "PBE0-D3(BJ)": 51.4, "r²SCAN-D4": 46.0, "LC-ωPBE-D3(BJ)": 48.8, "ωB97M-V in C-PCM": 44.9}, {"member": "two HF", "note": "Associative. Its zero leaves out the coming together of HF and HF from a dilute bath, whose free energy is +4 kJ/mol by ωB97M-V at 1 mol/L, from three waters round each.", "ωB97M-V": 33.4, "r²SCAN-D4": 26.0, "LC-ωPBE-D3(BJ)": 37.8, "ωB97M-V in C-PCM": 41.4}, {"member": "H₂F₃⁻", "note": "Associative.", "ωB97M-V": 27.8, "PBE0-D3(BJ)": 31.7, "r²SCAN-D4": 24.7, "LC-ωPBE-D3(BJ)": 30.4, "ωB97M-V in C-PCM": 30.9}, {"member": "HF with H₃O⁺", "note": "Associative. Its zero leaves out the coming together of HF and H₃O⁺ from a dilute bath, whose free energy is +21 kJ/mol by ωB97M-V at 1 mol/L, from three waters round each.", "ωB97M-V": 36.5, "ωB97M-V in C-PCM": 46.8}, {"member": "F⁻ with NH₄⁺", "note": "Associative. Its zero leaves out the coming together of F⁻ and NH₄⁺ from a dilute bath, whose free energy is −6 kJ/mol by ωB97M-V at 1 mol/L, from three waters round each.", "ωB97M-V": 67.1, "PBE0-D3(BJ)": 65.8, "r²SCAN-D4": 53.9, "LC-ωPBE-D3(BJ)": 60.7, "ωB97M-V in C-PCM": 74.4}, {"member": "HF₂⁻ with NH₄⁺", "note": "Associative. Its zero leaves out the coming together of HF₂⁻ and NH₄⁺ from a dilute bath, whose free energy is +11 kJ/mol by ωB97M-V at 1 mol/L, from three waters round each.", "ωB97M-V": 36.1, "r²SCAN-D4": 32.7, "LC-ωPBE-D3(BJ)": 39.4, "ωB97M-V in C-PCM": 33.9}, {"member": "HF with HCl", "note": "Associative. Its zero leaves out the coming together of Cl⁻, H₃O⁺ and HF from a dilute bath, whose free energy is +45 kJ/mol by ωB97M-V at 1 mol/L, from three waters round each.", "ωB97M-V": 36.4, "PBE0-D3(BJ)": 36.8, "r²SCAN-D4": 32.6, "LC-ωPBE-D3(BJ)": 40.4, "ωB97M-V in C-PCM": 36.1}, {"member": "HF with H₃PO₄", "note": "Associative. Its zero leaves out the coming together of HF and H₃PO₄ from a dilute bath, whose free energy is +3 kJ/mol by ωB97M-V at 1 mol/L, from three waters round each.", "ωB97M-V": 37.4, "PBE0-D3(BJ)": 35.6, "r²SCAN-D4": 33.6, "LC-ωPBE-D3(BJ)": 41.5, "ωB97M-V in C-PCM": 51.3}, {"member": "water, helped by NH₃", "note": "Associative.", "ωB97M-V": 56.7, "PBE0-D3(BJ)": 53.0, "r²SCAN-D4": 49.3, "LC-ωPBE-D3(BJ)": 57.7, "ωB97M-V in C-PCM": 54.7}, {"member": "OH⁻ with N(CH₃)₄⁺", "note": "Associative. Its zero leaves out the coming together of C₄H₁₂N⁺ and OH⁻ from a dilute bath, whose free energy is +6 kJ/mol by ωB97M-V at 1 mol/L, from three waters round each.", "ωB97M-V": 73.4, "PBE0-D3(BJ)": 67.0, "r²SCAN-D4": 64.9, "LC-ωPBE-D3(BJ)": 75.8, "ωB97M-V in C-PCM": 69.6}, {"member": "HO₂⁻, keeping its O–O bond", "note": "Associative.", "ωB97M-V": 78.7, "PBE0-D3(BJ)": 77.3, "r²SCAN-D4": 64.4, "LC-ωPBE-D3(BJ)": 75.2, "ωB97M-V in C-PCM": 84.7}]}, {"quantity": "the path's highest free energy above the separate reactants at 25 °C, in kJ/mol", "methods_and_checks": ["Each cluster is a free molecule, whose name gives the bond that breaks after a dash, or as atoms 1 and 2 of its SMILES, and one step's rate isn't a film's etch rate. The functionals' values are def2-TZVPD single points by PySCF 2.15.1, in SMD water unless another continuum is named, on B3LYP-D4's structures, which a learned potential proposed, and with B3LYP-D4's vibrations. Any CCSD(T) is Psi4 1.11's DLPNO, with MP2's correction to the basis limit and ωB97M-V's solvation. The separate reactants are the cluster alone, and the etchant with its waters, each at 1 mol/L but for water, which is pure. Every method's barrier is along the path whose top is the lowest found by ωB97M-V, though it may start from a minimum beside that path, and every method's highest free energy is on that same path, which needn't be the lowest by the other methods. These calculations missed their check against measurements. ωB97M-V's barriers are 13 kJ/mol (17%) off on average for molecules in water, and order 49 of 53 clearly different pairs rightly, but its differences are about as far off as the measured ones are large. Against films' etch rates it's 27 kJ/mol (30%) off for Si, Ge and their compounds, and 44 (54%) too low for metals' oxides. It orders only 24 of 35 clear pairs of films rightly, and wrongly makes nitride faster than silica in dilute HF, and Ge slower than Si in H₂O₂.", {"for": ["OH⁻", "H₃O⁺ (hydrolysis)", "water, helped by NH₃", "OH⁻ with N(CH₃)₄⁺"], "about": "Water's own path also runs in such a bath, so a barrier above water's doesn't mean that this etchant slows the step."}, {"for": ["H₃O⁺ (hydrolysis)"], "about": "H₃O⁺ has to stay beside the bond, and one of its own few waters attacks, so its barrier is probably higher than in a bath. "}, {"for": ["two HF", "HF with H₃O⁺", "F⁻ with NH₄⁺", "HF₂⁻ with NH₄⁺", "HF with HCl", "HF with H₃PO₄", "OH⁻ with N(CH₃)₄⁺"], "about": "The etchant's parts start together, and the cost of bringing them together from a dilute bath is left out."}], "members": [{"member": "water", "ωB97M-V": 35.4, "PBE0-D3(BJ)": 38.9, "r²SCAN-D4": 31.6, "LC-ωPBE-D3(BJ)": 40.3, "ωB97M-V in C-PCM": 39.6}, {"member": "OH⁻", "ωB97M-V": -10.7, "PBE0-D3(BJ)": -8.6, "r²SCAN-D4": -16.6, "LC-ωPBE-D3(BJ)": -3.0, "ωB97M-V in C-PCM": -17.5}, {"member": "H₃O⁺ (hydrolysis)", "PBE0-D3(BJ)": 73.3, "r²SCAN-D4": 65.1, "LC-ωPBE-D3(BJ)": 73.7, "ωB97M-V in C-PCM": 82.7}, {"member": "HF", "ωB97M-V": 32.4, "PBE0-D3(BJ)": 31.5, "r²SCAN-D4": 24.2, "LC-ωPBE-D3(BJ)": 35.3, "ωB97M-V in C-PCM": 34.8}, {"member": "F⁻", "ωB97M-V": 42.2, "PBE0-D3(BJ)": 45.3, "r²SCAN-D4": 26.8, "LC-ωPBE-D3(BJ)": 45.8, "ωB97M-V in C-PCM": 43.8}, {"member": "HF₂⁻", "ωB97M-V": 34.2, "PBE0-D3(BJ)": 38.9, "r²SCAN-D4": 24.2, "LC-ωPBE-D3(BJ)": 44.0, "ωB97M-V in C-PCM": 28.5}, {"member": "two HF", "ωB97M-V": 33.4, "r²SCAN-D4": 26.0, "LC-ωPBE-D3(BJ)": 37.8, "ωB97M-V in C-PCM": 41.4}, {"member": "H₂F₃⁻", "ωB97M-V": 16.0, "PBE0-D3(BJ)": 19.2, "r²SCAN-D4": 4.5, "LC-ωPBE-D3(BJ)": 22.6, "ωB97M-V in C-PCM": 25.2}, {"member": "HF with H₃O⁺", "ωB97M-V": 36.5, "ωB97M-V in C-PCM": 46.8}, {"member": "F⁻ with NH₄⁺", "ωB97M-V": 51.0, "PBE0-D3(BJ)": 50.4, "r²SCAN-D4": 35.9, "LC-ωPBE-D3(BJ)": 51.9, "ωB97M-V in C-PCM": 50.6}, {"member": "HF₂⁻ with NH₄⁺", "ωB97M-V": 25.4, "r²SCAN-D4": 19.2, "LC-ωPBE-D3(BJ)": 33.9, "ωB97M-V in C-PCM": 29.4}, {"member": "HF with HCl", "ωB97M-V": 36.4, "PBE0-D3(BJ)": 36.8, "r²SCAN-D4": 32.6, "LC-ωPBE-D3(BJ)": 40.4, "ωB97M-V in C-PCM": 36.1}, {"member": "HF with H₃PO₄", "ωB97M-V": 37.4, "PBE0-D3(BJ)": 35.2, "r²SCAN-D4": 26.3, "LC-ωPBE-D3(BJ)": 41.5, "ωB97M-V in C-PCM": 51.3}, {"member": "water, helped by NH₃", "ωB97M-V": 24.4, "PBE0-D3(BJ)": 21.6, "r²SCAN-D4": 11.8, "LC-ωPBE-D3(BJ)": 25.3, "ωB97M-V in C-PCM": 26.4}, {"member": "OH⁻ with N(CH₃)₄⁺", "ωB97M-V": -15.1, "PBE0-D3(BJ)": -12.2, "r²SCAN-D4": -19.3, "LC-ωPBE-D3(BJ)": -8.3, "ωB97M-V in C-PCM": -23.8}, {"member": "HO₂⁻, keeping its O–O bond", "ωB97M-V": 29.4, "PBE0-D3(BJ)": 32.1, "r²SCAN-D4": 14.5, "LC-ωPBE-D3(BJ)": 31.4, "ωB97M-V in C-PCM": 29.9}]}, {"quantity": "the free energy of the whole reaction with the neutral reagent, between separate molecules with no explicit water at 25 °C, in kJ/mol", "methods_and_checks": ["Each cluster is a free molecule, whose name gives the bond that breaks after a dash, or as atoms 1 and 2 of its SMILES, and one step's rate isn't a film's etch rate. The functionals' values are def2-TZVPD single points by PySCF 2.15.1, in SMD water unless another continuum is named, on B3LYP-D4's structures, which a learned potential proposed, and with B3LYP-D4's vibrations. Any CCSD(T) is Psi4 1.11's DLPNO, with MP2's correction to the basis limit and ωB97M-V's solvation. The separate reactants are the cluster alone, and the etchant with its waters, each at 1 mol/L but for water, which is pure.", "Against eight measured equilibria, ωB97M-V's net reactions are 28 kJ/mol (109%) too favourable for the four in which HF replaces a borate's OH, and 6 (47%) off on average for the rest.", {"for": ["HF"], "about": "Against the NBS tables (Wagman et al., J. Phys. Chem. Ref. Data 11, Suppl. 2, 1982), ωB97M-V in SMD hydrates a lone HF 14 kJ/mol (43%) too weakly, and a water 4 kJ/mol (16%) too strongly, which by itself makes the side with HF too high."}], "members": [{"member": "water", "ωB97M-V": -2.6, "PBE0-D3(BJ)": -2.1, "r²SCAN-D4": -2.9, "LC-ωPBE-D3(BJ)": -0.9, "CCSD(T)": -0.2, "ωB97M-V in C-PCM": -1.6}, {"member": "HF", "ωB97M-V": -22.5, "PBE0-D3(BJ)": -21.0, "r²SCAN-D4": -25.7, "LC-ωPBE-D3(BJ)": -18.8, "CCSD(T)": -22.6, "ωB97M-V in C-PCM": -18.9}], "agreement": {"margin": 4.0, "all methods": {"on_each_member's_sign": {"agree": 1, "disagree": 0, "too_close_to_tell": 1}, "on_each_pair's_order": {"agree": 1, "disagree": 0}}, "PBE0-D3(BJ) against ωB97M-V": {"on_each_member's_sign": {"agree": 1, "disagree": 0, "too_close_to_tell": 1}, "on_each_pair's_order": {"agree": 1, "disagree": 0}, "mean_difference": 1.0, "mean_absolute_difference_as_percent_of_the_mean_size": 8.0, "mean_absolute_difference_in_changes_between_members_as_percent_of_their_mean_size": 5.0}, "r²SCAN-D4 against ωB97M-V": {"on_each_member's_sign": {"agree": 1, "disagree": 0, "too_close_to_tell": 1}, "on_each_pair's_order": {"agree": 1, "disagree": 0}, "mean_difference": -1.75, "mean_absolute_difference_as_percent_of_the_mean_size": 13.9, "mean_absolute_difference_in_changes_between_members_as_percent_of_their_mean_size": 14.6}, "LC-ωPBE-D3(BJ) against ωB97M-V": {"on_each_member's_sign": {"agree": 1, "disagree": 0, "too_close_to_tell": 1}, "on_each_pair's_order": {"agree": 1, "disagree": 0}, "mean_difference": 2.7, "mean_absolute_difference_as_percent_of_the_mean_size": 21.5, "mean_absolute_difference_in_changes_between_members_as_percent_of_their_mean_size": 10.1}, "CCSD(T) against ωB97M-V": {"on_each_member's_sign": {"agree": 1, "disagree": 0, "too_close_to_tell": 1}, "on_each_pair's_order": {"agree": 1, "disagree": 0}, "mean_difference": 1.15, "mean_absolute_difference_as_percent_of_the_mean_size": 10.0, "mean_absolute_difference_in_changes_between_members_as_percent_of_their_mean_size": 12.6}, "ωB97M-V in C-PCM against ωB97M-V": {"on_each_member's_sign": {"agree": 1, "disagree": 0, "too_close_to_tell": 1}, "on_each_pair's_order": {"agree": 1, "disagree": 0}, "mean_difference": 2.3, "mean_absolute_difference_as_percent_of_the_mean_size": 18.3, "mean_absolute_difference_in_changes_between_members_as_percent_of_their_mean_size": 13.1}}}]}